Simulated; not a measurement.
{"formula": "Sr2ZrVO6", "space_group": "P2_1/c", "property": "a calculation that gave no result", "of": {"calculation": "magnetocrystalline anisotropy", "settings": {"functional": "r2SCAN", "self-consistent": false}}, "method": {"name": "magnetocrystalline anisotropy, for the crystal as relaxed in r²SCAN+U (U = 1 eV on V)", "program": "dft"}, "notes": ["The remaining notes are on the crystal's structure and ground state.", "r²SCAN+U can choose the wrong magnetic order, or give one to a crystal that really has none.", "A U can give moments to a compound with one d electron that really has none, as it does the metal SrVO₃, and VO₂, whose ions really pair."], "structure": {"cell": {"a": 5.639, "b": 5.61, "c": 9.804, "beta": 125.07}, "sites": [["Sr", "4e", 0.2483, 0.0119, 0.7497], ["Zr", "2a", 0, 0, 0], ["V", "2d", 0.5, 0, 0.5], ["O", "4e", 0.211, 0.2221, 0.4759], ["O", "4e", 0.2631, 0.7429, 0.4775], ["O", "4e", 0.3015, 0.0043, 0.2564]], "relaxed_in": "r²SCAN+U (U = 1 eV on V)", "starting_structure": "a calculated one from the Alexandria database"}, "ground_state": {"method": "r²SCAN+U", "program": "dft", "energy_above_hull_meV_per_atom": 21, "magnetic_order": "ferromagnetic"}, "notes_on_the_results": {"notes": ["The anisotropy is not settled, since second variation couldn't be solved, and self-consistent runs alone aren't made for an order of so low a symmetry. The finest k-mesh has 75 points, with a smearing of 0.05 eV."]}, "run_times": {"this_calculation": ["r²SCAN single point with force-theorem magnetic anisotropy, stopped by an error (20 atoms, 75 k-points, spin-polarised): 47 s on 16 vCPUs (Intel Xeon).", "r²SCAN single point (20 atoms, 75 k-points, spin-polarised): 22 s on 16 vCPUs (Intel Xeon).", "pymatgen, Ewald sums of magnetic dipoles: 1 s on 4 vCPUs (AMD EPYC).", "Together these used 18 vCPU-minutes."]}}